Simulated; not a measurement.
{"formula": "C16H20MnN6O8", "space_group": "P-1", "property": "magnetocrystalline anisotropy and orbital moments", "method": {"name": "r²SCAN with spin–orbit coupling, in the projected form, by second variation", "program": "dft", "known_error": "On insulators with first-row d³ or high-spin d⁵ ions in our tests, it missed the measured anisotropy by up to 0.35 meV per magnetic atom. On eight of those in the DFT code, second variation missed by up to 0.13 meV, which was half of that crystal's measured value, and gave the wrong sign for one with a tiny anisotropy. r²SCAN has no unique form for spins that can tilt. On 60 random magnets with small cells, in the DFT code but with older PAW data and coarser k-meshes, the spin–orbit part in its multicollinear form, which we trust less, differed from the projected form's by a median of 21%, and had the other sign for 6. In the projected form, second variation came within 10% of self-consistent runs for 56 of the 58 of those that had both."}, "notes": ["These values belong to the calculated collinear order, which may well not be the real one, and another order would have others.", "The anisotropy is for 0 K, and includes the dipolar energy.", "The remaining notes are on the crystal's structure and ground state.", "Without a U, the gap in r²SCAN+rVV10 of a compound with moments on an open d shell can be several times too narrow.", "r²SCAN+rVV10 can choose the wrong magnetic order, or give one to a crystal that really has none."], "caution": "Some of these results are doubtful; see the notes after them.", "structure": {"cell": {"a": 7.42, "b": 7.49, "c": 8.773, "alpha": 84.75, "beta": 72.37, "gamma": 69.05}, "sites": [["Mn", "1a", 0, 0, 0], ["C", "2i", 0.0583, 0.2444, 0.4384], ["C", "2i", 0.109, 0.6522, 0.4438], ["C", "2i", 0.1371, 0.7105, 0.2842], ["C", "2i", 0.1518, 0.0234, 0.6408], ["C", "2i", 0.1932, 0.0773, 0.481], ["C", "2i", 0.2801, 0.8415, 0.6867], ["C", "2i", 0.3109, 0.5935, 0.155], ["C", "2i", 0.3698, 0.954, 0.3663], ["O", "2i", 0.1774, 0.4522, 0.7981], ["O", "2i", 0.2245, 0.1343, 0.0013], ["O", "2i", 0.2313, 0.7881, 0.8331], ["O", "2i", 0.4224, 0.9915, 0.2197], ["N", "2i", 0.0085, 0.871, 0.2435], ["N", "2i", 0.4393, 0.7311, 0.5794], ["N", "2i", 0.477, 0.7929, 0.4257], ["H", "2i", 0.0836, 0.291, 0.3154], ["H", "2i", 0.1687, 0.3756, 0.8939], ["H", "2i", 0.2009, 0.5657, 0.823], ["H", "2i", 0.2217, 0.5252, 0.471], ["H", "2i", 0.2746, 0.0989, 0.0959], ["H", "2i", 0.2583, 0.5124, 0.0911], ["H", "2i", 0.3747, 0.6842, 0.0675], ["H", "2i", 0.3505, 0.0882, 0.9115], ["H", "2i", 0.3983, 0.3018, 0.6535], ["H", "2i", 0.426, 0.4915, 0.2035]], "relaxed_in": "r²SCAN+rVV10", "starting_structure": "a measured one from the Crystallography Open Database"}, "values": {"anisotropy_constant_MJ_per_m3": 0.0038, "anisotropy_energy_meV_per_magnetic_atom": 0.01, "easy_axis": "[−0.92 0.36 1]", "hard_axis": "[1 0.50 0.32]", "direction_is_clear_of_the_known_error": false, "spin_magnetisation_T": 0.13}, "ground_state": {"method": "r²SCAN+rVV10", "program": "dft", "energy_above_hull_meV_per_atom": 173, "magnetic_order": "ferromagnetic", "kind_of_order_is_decided_in_this_method": false}, "notes_on_the_results": {"notes": ["Spin–orbit coupling is added to the collinear state by second variation. In r²SCAN the spin moments within atomic spheres are Mn 4.20 μB. Without spin–orbit coupling, and on a rough k-mesh, the gap is about 1.3 eV.", "The easiest direction comes out as [−0.92 0.36 1]. Spins along [−0.49 1 −0.32] cost 0.0103 meV per magnetic atom more, and along [1 0.50 0.32], the hardest, 0.0163. The barrier between the first two is K = 0.0038 MJ/m³. K is less than semilocal functionals usually miss by in an insulator, so which direction is easier isn't settled.", "In meV per magnetic atom, the energy along [−0.49 1 −0.32] less that along [−0.92 0.36 1] is made of +0.0071 from spin–orbit coupling in second variation and +0.0032 from the dipolar fields between the atoms (without a sample's shape). Half the change in each element's spin–orbit energy is Mn +0.0103, C +0.0002, O −0.0023, N −0.0003, H +0.0000. That splits what two elements cause together equally between them, and would add up to the first part if second order were exact.", "Orbital moments projected on orthogonalised (Löwdin) atomic orbitals are all under 0.002 μB.", "The anisotropy field 2|K|/M would be 0.071 T and the hardness 0.51, but no field, magnetic hardness or energy product is given as a value, since K's sign isn't settled.", "The dipolar part is summed over the spin density of the run without spin–orbit coupling. It leaves out each atom's field on itself, taking an atom to be all the points that lie nearest to it. With touching spheres as the atoms, it would be −0.0109 meV per magnetic atom, in place of +0.0032.", "In its projected form, r²SCAN sees the spin density only along the direction that is being tested, so a tilt of the spins away from that direction has no exchange field.", "The finest k-mesh has 216 points, with a smearing of 0.05 eV. The directions are compared by their free energies at that smearing. The PAW data and the cutoff, of 594 eV, are the defaults of the DFT code.", "The remaining notes are on the crystal's structure and ground state.", "Its volume ends 7% smaller than in the measured structure from which it began. The calculation leaves out thermal and zero-point expansion.", "The magnetic order is undecided, since the lowest states are too close to rank with confidence. The spins lie 7.4 Å or more apart and hardly couple, so they would be paramagnetic at all but the lowest temperatures."]}, "run_times": {"this_property": ["r²SCAN single point (51 atoms, 3×3×3 k-mesh, spin-polarised): 64 s on 4 vCPUs (Intel Xeon).", "NumPy and SciPy, dipolar sum over the spin density: 97 s on 4 vCPUs (Intel Xeon).", "r²SCAN single point with force-theorem magnetic anisotropy, continued from the converged state (51 atoms, 3×3×3 k-mesh, 6×6×6 k-mesh for the non-self-consistent bands, spin-polarised): 9.9 min on 4 vCPUs (Intel Xeon).", "Together these used 50 vCPU-minutes."]}}